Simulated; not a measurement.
{"formula": "CaPaNb2O8", "space_group": "I-4", "property": "electric field gradients and quadrupole couplings", "method": {"name": "r²SCAN", "program": "dft", "known_error": "In our tests on 74 crystals, none a known magnet or with a U, 83 quadrupole couplings lay typically 10% from the measured ones, but small ones can be far off, and in four salts with nearly degenerate d orbitals Fe's Mössbauer splittings were mostly 1.6 to 3 times too large."}, "notes": ["The gradients are for atoms at rest. Vzz is the tensor's principal value of largest size. A coupling is the size of eQVzz/h, for the isotope's tabulated quadrupole moment Q (Stone, IAEA, INDC(NDS)-0833, 2021). A site's number counts its element's sites in the structure's order.", "Spin–orbit coupling is left out, which can move the gradients at and beside Pa. In our tests it moved some heavy elements' by next to nothing, and Bi's in Bi₂Se₃ by over half.", "The gradients are those of the magnetic state, whose order, uneven filling of the orbitals or slight distortion can give a site a gradient or an asymmetry that the structure's symmetry forbids. Where it makes a site's atoms differ, the largest is given. An NQR line leaves out the hyperfine field of that order, which would split it.", "The remaining notes are on the crystal's structure and ground state.", "Few compounds of Pa have been made, so a missing competing phase is likelier than usual.", "A partly filled 5f shell has several states in r²SCAN, and a calculation can end in one that is up to 0.1 eV per atom above the lowest, with another gap and another ranking of the magnetic orders.", "r²SCAN puts the filled 5f levels of protactinium too high and the empty ones too low, so the real gap may be much wider than r²SCAN's, as it was by 1.5 to 2 eV in our tests of three dioxides.", "The ground state's two gaps alone don't show whether spin–orbit coupling has inverted the bands.", "With spin–orbit coupling a gap in r²SCAN is usually too narrow, unless the bands are inverted, so it needn't be nearer the real one than the gap without.", "r²SCAN can choose the wrong magnetic order, or give one to a crystal that really has none."], "caution": "The crystal's structure or ground state is in some doubt; see the notes after the results.", "values": {"sites": {"Ca": {"Vzz_1e21_V_per_m2": -0.52, "asymmetry": 0.0, "isotope": "43Ca", "quadrupole_coupling_size_MHz": 0.512, "highest_NQR_line_MHz": 0.11}, "Pa": {"Vzz_1e21_V_per_m2": null}, "Nb1": {"Vzz_1e21_V_per_m2": 4.93, "asymmetry": 0.0, "Vzz_axis": "along c", "isotope": "93Nb", "quadrupole_coupling_size_MHz": 38.2, "highest_NQR_line_MHz": 6.36}, "Nb2": {"Vzz_1e21_V_per_m2": 10.6, "asymmetry": 0.0, "Vzz_axis": "along c", "isotope": "93Nb", "quadrupole_coupling_size_MHz": 81.9, "highest_NQR_line_MHz": 13.6}, "O1": {"Vzz_1e21_V_per_m2": 1.61, "asymmetry": 0.4, "isotope": "17O", "quadrupole_coupling_size_MHz": 0.999, "highest_NQR_line_MHz": 0.291}, "O2": {"Vzz_1e21_V_per_m2": 1.68, "asymmetry": 0.17, "isotope": "17O", "quadrupole_coupling_size_MHz": 1.04, "highest_NQR_line_MHz": 0.31}}}, "structure": {"cell": {"a": 5.269, "c": 11.143}, "sites": [["Ca", "2a", 0, 0, 0], ["Pa", "2c", 0, 0.5, 0.25], ["Nb", "2b", 0, 0, 0.5], ["Nb", "2d", 0, 0.5, 0.75], ["O", "8g", 0.1712, 0.2445, 0.4086], ["O", "8g", 0.179, 0.747, 0.8366]], "relaxed_in": "r²SCAN", "starting_structure": "a calculated one from the Alexandria database"}, "ground_state": {"method": "r²SCAN", "program": "dft", "energy_above_hull_meV_per_atom": 41, "magnetic_order": "antiferromagnetic"}, "notes_on_the_results": {"notes": ["In 10²¹ V/m², Vzz comes out as −10.1 (asymmetry 0.00) at Pa. That isn't given as a value, since the f shell may be partly filled, and this calculation can't be relied on for which of its orbitals are filled.", "By Löwdin's projections, Nb1's d orbitals hold 3.09 electrons, and dxy + dx²−y² − (dxz + dyz)/2 − dz² is +0.03, with z along the axis of Vzz; Nb2's d orbitals hold 3.10 electrons, and dxy + dx²−y² − (dxz + dyz)/2 − dz² is +0.10, with z along the axis of Vzz. These counts move charge from anions to cations, so they compare only between sites with like neighbours, and to about 0.03 electron. A positive imbalance makes Vzz more positive, but uneven p orbitals, which aren't counted, often outweigh it.", "The remaining notes are on the crystal's structure and ground state.", "The ground state's moments on protactinium are the spins alone, without the orbital moments that spin–orbit coupling brings. The real moments on protactinium, and their order, may be quite different, or they may vanish."]}, "run_times": {"this_property": ["r²SCAN single point with electric field gradients (24 atoms, 128 k-points, spin-polarised): 47 s on 16 vCPUs (Intel Xeon).", "r²SCAN single point (24 atoms, 128 k-points, spin-polarised): 66 s on 16 vCPUs (Intel Xeon).", "Together these used 30 vCPU-minutes."]}}